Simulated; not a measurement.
{"subject": "Diffusion of Te along the (10-12)[1-210] symmetric tilt boundary of Ru (hcp)", "series": ["Solutes and the host's own atoms diffusing along the (10-12)[1-210] symmetric tilt boundary of Ru (hcp), in which the moving element changes", "Diffusion of Te along grain boundaries of Ru (hcp), in which the boundary changes", "Diffusion of Te along the (10-12)[1-210] symmetric tilt boundary of metals, in which the host changes"], "method": "Plane-wave PAW r²SCAN, at a cutoff of 450 eV, with no spin–orbit coupling, zero-point energy, tunnelling or entropy. The periodic cell has 128 sites and one defect, 8.3 Å from its images. Its size is fixed, as are the atoms at its second boundary, 12.7 Å away. The perfect crystal's cell has 96 sites, and meshes that are about as dense. A learned potential proposed the defect's forms and the hops between them, some of several atoms at once, within about 4.5 Å of the boundary. An optimiser of ours then relaxed on r²SCAN's forces the forms that might be lowest, and the forms and saddles of the lowest routes, aiming at 0.03 eV/Å, on 6 k-points and with a Gaussian smearing of 0.25 eV. Those runs had no spin. Hops in which atoms pass from site to site in a ring round the cell were left out. Each relaxed hop was traced from end to end, in steps that move no atom by more than about 1 Å, so a short one may have no points but its ends and its top. No frequencies were calculated. Each energy is a single point on 36 k-points, with a search for lower electronic states, extrapolated from a smearing of 0.15 eV. There the program solves a few k-points and interpolates to the rest, and the search's trials take a coarser mesh. The other methods are such single points on r²SCAN's deciding structures, on 36 k-points, scaled to their own volume of Ru: PBEsol (360 eV, lengths × 0.9954) and RPBE (360 eV, lengths × 1.0116). Lengths, charges and moments are r²SCAN's. A route is a chain of hops that carries Te on without end, at least partly along the named direction, and its migration barrier is its highest point over that defect's lowest form. A guest and its vacancy or extra atom travel together, within about half the cell's width, so routes on which they part are left out. Each activation energy counts from the lowest state in its own cell, so where the boundary binds the mover it can have a higher one than the crystal and still carry more. An activation energy adds the cost of forming that defect from the lowest state of Te in the same cell, with the host's atoms taken from or given to the perfect crystal.", "known_errors": "In random cases without a gap, a second search, twice as hard and on another potential, changed the easiest direction's value by 0.03 eV on average (2% of the mean value), and by over 0.1 eV in 4 of 32, and the other direction's by 0.02 eV on average (1% of the mean value), and by over 0.1 eV in 3 of 32. In tests, mostly of metals' grain boundaries, a new search in a cell of about twice the area changed the easiest direction's value by 0.15 eV on average (8% of the mean value), and by over 0.1 eV in 7 of 12, and the other direction's by 0.13 eV on average (6% of the mean value), and by over 0.1 eV in 3 of 11. One ordered boundary or interface at 0 K isn't a real one, which is more disordered and has many routes.", "lab_check": "This sort missed its lab check, of activation energies in metals. Differences between guests in one metal were off by 0.41 eV, or 148% of their measured size. Differences between metals' self-diffusion were off by 0.50 eV, or 54% of their measured size. Most guests' measurements are of the triple product, which includes segregation, and were compared with the route's top over the guest in the perfect crystal. The median of three of our higher-energy boundaries stood for a polycrystal. Each was taken in its easiest direction, though a real polycrystal needs the harder ones too.", "clean_boundary": {"method": "r²SCAN", "crystal": "hcp", "disorientation_deg": 84.59, "energy_J_m2": 0.97, "excess_volume_A": 0.09, "work_of_separation_J_m2": 5.69, "roomiest_hole_radius_A": 1.89, "roomiest_hole_radius_in_the_bulk_A": 1.89, "repeat_in_coincidence_cells": 1, "found_by": "A search of 2,447 trials on interatomic potentials, ranked by the learned PET-MAD, varied the grains' slide, the boundary's number of atoms and its repeat, at the crystal's composition. r²SCAN relaxed the lowest candidates, and this is the lowest of those that ended soundly, or the simplest that ties with it."}, "in_the_perfect_crystal": [{"defect": "Te on a site", "searched": {"PET-MAD": {"starts": 5, "forms": 1}, "r²SCAN": {"forms": 1}}, "forms": [{"form": "A", "Te": {"neighbours_A": {"Ru": [2.71, 2.71, 2.71, 2.71, 2.71, 2.71, 2.77, 2.77, 2.77, 2.77, 2.77, 2.77]}, "next_atom_beyond_those_A": 3.79, "Voronoi_volume_A3": 14.5, "from_the_nearest_Ru_site_A": 0.0, "Bader_charge_e": 0.18}, "over_the_lowest_form_eV": {"r²SCAN": 0.0}}], "lowest_form_over_the_lowest_state_of_Te_here_eV": {"r²SCAN": 0.0, "PBEsol": 0.0, "RPBE": 0.0}}, {"defect": "Te in place of Ru, with one Ru vacancy", "searched": {"PET-MAD": {"starts": 40, "forms": 13, "paths": 34}, "r²SCAN": {"forms": 1, "paths": 2, "further_tops_looked_at": 3}}, "forms": [{"form": "A", "Te": {"neighbours_A": {"Ru": [2.64, 2.64, 2.67, 2.68, 2.77, 2.77, 2.78, 2.82, 2.82, 2.85, 2.85]}, "next_atom_beyond_those_A": 3.68, "Voronoi_volume_A3": 16.1, "from_the_nearest_Ru_site_A": 0.18, "Bader_charge_e": 0.15}, "emptiest_Ru_site_before_it_was_emptied": {"neighbours_A": {"Ru": [2.64, 2.64, 2.64, 2.64, 2.64, 2.64, 2.7, 2.7, 2.7, 2.7, 2.7, 2.7]}, "next_atom_beyond_those_A": 3.78, "Voronoi_volume_A3": 13.5}, "nearest_atom_to_that_site_now_A": 2.46, "Te_to_that_A": 2.46, "over_the_lowest_form_eV": {"r²SCAN": 0.0}}], "lowest_form_over_the_lowest_state_of_Te_here_eV": {"r²SCAN": 2.01, "PBEsol": 2.23, "RPBE": 1.89}, "main_hops": [{"hop": 1, "between_forms": ["A", "A"], "atoms_that_move_A": [["Te", 2.29]], "Te_at_the_top": {"neighbours_A": {"Ru": [2.48, 2.48, 2.48, 2.48]}, "next_atom_beyond_those_A": 3.02, "Voronoi_volume_A3": 17.9, "Bader_charge_e": 0.28}, "top_over_its_two_ends_eV": {"r²SCAN": [0.81, 0.81]}, "top_over_the_lowest_form_eV": {"r²SCAN": 0.81}}, {"hop": 2, "between_forms": ["A", "A"], "atoms_that_move_A": [["Ru", 2.79]], "Ru_at_the_top": {"neighbours_A": {"Ru": [2.39, 2.45, 2.62, 2.78, 2.78, 2.87, 2.87], "Te": [2.49]}, "next_atom_beyond_those_A": 3.47, "Voronoi_volume_A3": 17.1, "Bader_charge_e": 0.01}, "top_over_its_two_ends_eV": {"r²SCAN": [2.52, 2.52]}, "top_over_the_lowest_form_eV": {"r²SCAN": 2.52}}], "lowest_route_in_any_direction": {"hops_in_a_repeat": 5, "repeat_A": 2.7, "highest_hop": 2, "migration_barrier_eV": {"r²SCAN": 2.52, "PBEsol": 2.6, "RPBE": 2.32}}}, {"defect": "Te as an interstitial, or on a site beside an interstitial Ru atom", "not_calculated": "The learned potential put this defect's forms, and any routes that it found, over 1 eV above another's."}], "at_the_boundary": [{"defect": "Te on a site", "searched": {"PET-MAD": {"starts": 22, "forms": 6}, "r²SCAN": {"forms": 4}}, "forms": [{"form": "A", "Te": {"height_A": 0.0, "neighbours_A": {"Ru": [2.59, 2.59, 2.59, 2.59, 2.67, 2.67, 2.67, 2.67, 2.7, 2.82, 2.82]}, "next_atom_beyond_those_A": 3.54, "Voronoi_volume_A3": 13.8, "from_the_nearest_Ru_site_A": 0.04, "Bader_charge_e": 0.21}, "over_the_lowest_form_eV": {"r²SCAN": 0.0}}], "lowest_form_over_the_lowest_state_of_Te_here_eV": {"r²SCAN": 0.0, "PBEsol": 0.0, "RPBE": 0.0}}, {"defect": "Te in place of Ru, with one Ru vacancy", "searched": {"PET-MAD": {"starts": 122, "forms": 98, "paths": 274}, "r²SCAN": {"forms": 15, "paths": 15, "further_tops_looked_at": 9}}, "forms": [{"form": "A", "Te": {"height_A": 0.0, "neighbours_A": {"Ru": [2.54, 2.54, 2.62, 2.62, 2.62, 2.62, 2.7, 2.7, 2.72, 2.93]}, "next_atom_beyond_those_A": 3.51, "Voronoi_volume_A3": 14.5, "from_the_nearest_Ru_site_A": 0.11, "Bader_charge_e": 0.18}, "emptiest_Ru_site_before_it_was_emptied": {"height_A": 0.0, "neighbours_A": {"Ru": [2.53, 2.53, 2.53, 2.53, 2.59, 2.64, 2.64, 2.64, 2.64, 2.7, 2.7]}, "next_atom_beyond_those_A": 3.55, "Voronoi_volume_A3": 12.9}, "nearest_atom_to_that_site_now_A": 2.42, "Te_to_that_A": 2.6, "over_the_lowest_form_eV": {"r²SCAN": 0.0}}, {"form": "B", "Te": {"height_A": 0.0, "neighbours_A": {"Ru": [2.72, 2.72, 2.78, 2.78, 2.78, 2.78, 2.93, 2.93, 2.94, 2.94, 3.04, 3.04]}, "next_atom_beyond_those_A": 3.6, "Voronoi_volume_A3": 16.9, "from_the_nearest_Ru_site_A": 0.26, "Bader_charge_e": 0.09}, "emptiest_Ru_site_before_it_was_emptied": {"height_A": 0.0, "neighbours_A": {"Ru": [2.53, 2.53, 2.53, 2.53, 2.59, 2.64, 2.64, 2.64, 2.64, 2.7, 2.7]}, "next_atom_beyond_those_A": 3.55, "Voronoi_volume_A3": 12.9}, "nearest_atom_to_that_site_now_A": 2.33, "Te_to_that_A": 2.33, "over_the_lowest_form_eV": {"r²SCAN": 0.01}}, {"form": "C", "Te": {"height_A": 1.76, "neighbours_A": {"Ru": [2.53, 2.59, 2.69, 2.74, 2.77, 2.8, 2.81, 2.89, 2.9, 2.9, 3.02]}, "next_atom_beyond_those_A": 3.65, "Voronoi_volume_A3": 16.3, "from_the_nearest_Ru_site_A": 0.25, "Bader_charge_e": 0.13}, "emptiest_Ru_site_before_it_was_emptied": {"height_A": 0.0, "neighbours_A": {"Ru": [2.53, 2.53, 2.53, 2.53, 2.59, 2.64, 2.64, 2.64, 2.64, 2.7, 2.7]}, "next_atom_beyond_those_A": 3.55, "Voronoi_volume_A3": 12.9}, "nearest_atom_to_that_site_now_A": 2.29, "Te_to_that_A": 2.29, "over_the_lowest_form_eV": {"r²SCAN": 0.23}}, {"form": "D", "Te": {"height_A": 2.0, "neighbours_A": {"Ru": [2.52, 2.57, 2.63, 2.63, 2.63, 2.69, 2.79, 2.85, 3.03, 3.05, 3.1]}, "next_atom_beyond_those_A": 3.56, "Voronoi_volume_A3": 15.6, "from_the_nearest_Ru_site_A": 0.11, "Bader_charge_e": 0.13}, "emptiest_Ru_site_before_it_was_emptied": {"height_A": 1.95, "neighbours_A": {"Ru": [2.53, 2.53, 2.59, 2.6, 2.6, 2.67, 2.67, 2.7, 2.7, 2.81, 2.93, 2.93]}, "next_atom_beyond_those_A": 3.66, "Voronoi_volume_A3": 13.6}, "nearest_atom_to_that_site_now_A": 2.4, "Te_to_that_A": 2.63, "over_the_lowest_form_eV": {"r²SCAN": 0.73}}, {"form": "E", "Te": {"height_A": 0.11, "neighbours_A": {"Ru": [2.6, 2.68, 2.74, 2.75, 2.76, 2.82, 2.86, 2.9, 2.94, 3.03, 3.04, 3.09]}, "next_atom_beyond_those_A": 3.67, "Voronoi_volume_A3": 16.6, "from_the_nearest_Ru_site_A": 0.12, "Bader_charge_e": 0.12}, "emptiest_Ru_site_before_it_was_emptied": {"height_A": 1.95, "neighbours_A": {"Ru": [2.53, 2.53, 2.59, 2.6, 2.6, 2.67, 2.67, 2.7, 2.7, 2.81, 2.93, 2.93]}, "next_atom_beyond_those_A": 3.66, "Voronoi_volume_A3": 13.6}, "nearest_atom_to_that_site_now_A": 2.4, "Te_to_that_A": 2.84, "over_the_lowest_form_eV": {"r²SCAN": 0.9}}, {"form": "F", "Te": {"height_A": 1.95, "neighbours_A": {"Ru": [2.59, 2.6, 2.61, 2.62, 2.67, 2.74, 2.77, 2.79, 2.79, 3.0, 3.01]}, "next_atom_beyond_those_A": 3.58, "Voronoi_volume_A3": 15.6, "from_the_nearest_Ru_site_A": 0.09, "Bader_charge_e": 0.15}, "emptiest_Ru_site_before_it_was_emptied": {"height_A": 0.0, "neighbours_A": {"Ru": [2.59, 2.67, 2.67, 2.67, 2.67, 2.7, 2.7, 2.93, 2.93, 2.93, 2.93, 2.94, 2.94]}, "next_atom_beyond_those_A": 3.74, "Voronoi_volume_A3": 14.8}, "nearest_atom_to_that_site_now_A": 2.55, "Te_to_that_A": 2.86, "over_the_lowest_form_eV": {"r²SCAN": 1.53}}], "lowest_form_over_the_lowest_state_of_Te_here_eV": {"r²SCAN": 0.85, "PBEsol": 0.98, "RPBE": 0.81}, "main_hops": [{"hop": 1, "between_forms": ["E", "F"], "atoms_that_move_A": [["Te", 2.77]], "Te_at_the_top": {"height_A": 1.49, "neighbours_A": {"Ru": [2.51, 2.52, 2.58, 2.58, 2.61, 2.81, 2.91, 2.98, 3.07]}, "next_atom_beyond_those_A": 3.35, "Voronoi_volume_A3": 17.1, "Bader_charge_e": 0.18}, "top_over_its_two_ends_eV": {"r²SCAN": [0.85, 0.22]}, "top_over_the_lowest_form_eV": {"r²SCAN": 1.75}}, {"hop": 2, "between_forms": ["A", "A"], "atoms_that_move_A": [["Te", 2.5]], "Te_at_the_top": {"height_A": 0.0, "neighbours_A": {"Ru": [2.36, 2.37, 2.49, 2.49, 2.86, 2.86]}, "next_atom_beyond_those_A": 3.35, "Voronoi_volume_A3": 16.9, "Bader_charge_e": 0.27}, "top_over_its_two_ends_eV": {"r²SCAN": [2.03, 2.03]}, "top_over_the_lowest_form_eV": {"r²SCAN": 2.03}}, {"hop": 3, "between_forms": ["A", "one that isn't listed"], "atoms_that_move_A": [["Ru", 2.46]], "Ru_at_the_top": {"height_A": 1.01, "neighbours_A": {"Ru": [2.33, 2.52, 2.61, 2.79, 2.9, 2.98], "Te": [2.52]}, "next_atom_beyond_those_A": 3.04, "Voronoi_volume_A3": 17.0, "Bader_charge_e": -0.02}, "top_over_the_lowest_form_eV": {"r²SCAN": 2.25}}, {"hop": 4, "between_forms": ["D", "C"], "atoms_that_move_A": [["Ru", 2.4]], "Ru_at_the_top": {"height_A": 0.87, "neighbours_A": {"Ru": [2.42, 2.54, 2.57], "Te": [2.47]}, "next_atom_beyond_those_A": 2.83, "Voronoi_volume_A3": 17.2, "Bader_charge_e": -0.03}, "top_over_its_two_ends_eV": {"r²SCAN": [1.61, 2.11]}, "top_over_the_lowest_form_eV": {"r²SCAN": 2.34}}, {"hop": 5, "between_forms": ["one that isn't listed", "one that isn't listed"], "atoms_that_move_A": [["Ru", 2.91]], "Ru_at_the_top": {"height_A": 0.83, "neighbours_A": {"Ru": [2.46, 2.53, 2.66, 2.85, 2.88, 2.92, 3.11], "Te": [2.53]}, "next_atom_beyond_those_A": 3.38, "Voronoi_volume_A3": 18.2, "Bader_charge_e": 0.02, "moment_muB": 0.72}, "top_over_the_lowest_form_eV": {"r²SCAN": 2.82}}, {"hop": 6, "between_forms": ["one that isn't listed", "one that isn't listed"], "atoms_that_move_A": [["Ru", 2.92]], "Ru_at_the_top": {"height_A": 0.75, "neighbours_A": {"Ru": [2.36, 2.55, 2.59, 2.73, 2.81, 3.06], "Te": [2.6]}, "next_atom_beyond_those_A": 3.32, "Voronoi_volume_A3": 18.0, "Bader_charge_e": 0.0}, "top_over_the_lowest_form_eV": {"r²SCAN": 2.86}}, {"hop": 7, "between_forms": ["C", "F"], "atoms_that_move_A": [["Ru", 2.55]], "Ru_at_the_top": {"height_A": 0.05, "neighbours_A": {"Ru": [2.41, 2.46, 2.49, 2.81, 2.94, 2.96], "Te": [2.56]}, "next_atom_beyond_those_A": 3.2, "Voronoi_volume_A3": 17.8, "Bader_charge_e": 0.01}, "top_over_its_two_ends_eV": {"r²SCAN": [2.67, 1.37]}, "top_over_the_lowest_form_eV": {"r²SCAN": 2.9}}], "lowest_route_along_[1-210]": {"hops_in_a_repeat": 8, "repeat_A": {"[1-210]": 2.7, "[10-1-1]": 0.0}, "highest_hop": 4, "migration_barrier_eV": {"r²SCAN": 2.34, "PBEsol": 2.42, "RPBE": 2.14}}, "lowest_route_along_[10-1-1]": {"hops_in_a_repeat": 12, "repeat_A": {"[1-210]": 0.0, "[10-1-1]": 6.33}, "highest_hop": 7, "migration_barrier_eV": {"r²SCAN": 2.9, "PBEsol": 3.05, "RPBE": 2.67}}}, {"defect": "Te as an interstitial, or on a site beside an interstitial Ru atom", "not_calculated": "The learned potential put this defect's forms, and any routes that it found, over 1 eV above another's."}], "result": {"in the perfect crystal": {"carried_in_r²SCAN_by": "Te in place of Ru, with one Ru vacancy", "activation_energy_eV": {"r²SCAN": 4.53, "PBEsol": 4.83, "RPBE": 4.21}}, "along [1-210]": {"carried_in_r²SCAN_by": "Te in place of Ru, with one Ru vacancy", "activation_energy_eV": {"r²SCAN": 3.19, "PBEsol": 3.41, "RPBE": 2.96}}, "along [10-1-1]": {"carried_in_r²SCAN_by": "Te in place of Ru, with one Ru vacancy", "activation_energy_eV": {"r²SCAN": 3.75, "PBEsol": 4.03, "RPBE": 3.48}}, "segregation_energy_eV_negative_if_bound": {"r²SCAN": -0.44, "PBEsol": -0.44, "RPBE": -0.41}, "easiest_top_over_the_lowest_state_in_the_perfect_crystal_eV": {"r²SCAN": 2.76, "PBEsol": 2.96, "RPBE": 2.55}, "easiest_direction_less_the_perfect_crystal_eV": {"r²SCAN": -1.33, "PBEsol": -1.42, "RPBE": -1.26}, "agreement": "The methods agree on the sign. In r²SCAN, PBEsol and RPBE the activation energy is lower along the boundary. They span 0.16 eV, or 11% of the largest.", "with_the_segregation_energy_counted": {"about": "That difference plus the segregation energy is the change in the activation energy of the flux of Te, while it's dilute and in equilibrium with the perfect crystal. A strongly bound one soon fills its sites, and then gains less.", "easiest_direction_less_the_perfect_crystal_eV": {"r²SCAN": -1.77, "PBEsol": -1.86, "RPBE": -1.67}, "agreement": "The methods agree on the sign. In r²SCAN, PBEsol and RPBE that flux has a lower activation energy along the boundary. They span 0.19 eV, or 10% of the largest."}, "log10_rates": {"about": "The common logarithm of (kT/h) exp(−E/kT), per second, with that activation energy as E. The prefactor is assumed, and entropies and correlation are left out, so it may be off by a few powers of ten.", "at_100_C": {"easiest direction": {"r²SCAN": -30.2, "PBEsol": -33.2, "RPBE": -27.1, "spread": 6.1}, "perfect crystal": {"r²SCAN": -48.3, "PBEsol": -52.3, "RPBE": -44.0, "spread": 8.3}}, "at_400_C": {"easiest direction": {"r²SCAN": -10.7, "PBEsol": -12.4, "RPBE": -9.0, "spread": 3.4}, "perfect crystal": {"r²SCAN": -20.8, "PBEsol": -23.0, "RPBE": -18.4, "spread": 4.6}}}}, "structures": {"of": "Te in place of Ru, with one Ru vacancy, at the boundary, relaxed in r²SCAN", "cell_A": [[5.4082, 6.3328, 0.0], [-5.4082, 6.3328, 0.0], [0.0, 0.0, 25.3881]], "boundary_at_z_A": 12.69, "symbols": "Ru Ru Ru Ru Ru Ru Ru Ru Ru Ru Ru Ru Ru Ru Ru Ru Ru Ru Ru Ru Ru Ru Ru Ru Ru Ru Ru Ru Ru Ru Ru Ru Ru Ru Ru Ru Ru Ru Ru Ru Ru Ru Ru Ru Ru Ru Ru Ru Ru Ru Ru Ru Ru Ru Ru Ru Ru Ru Ru Ru Ru Ru Ru Ru Ru Ru Ru Ru Ru Ru Ru Ru Ru Ru Ru Ru Ru Ru Ru Ru Ru Ru Ru Ru Ru Ru Ru Ru Ru Ru Ru Ru Ru Ru Ru Ru Ru Ru Ru Ru Ru Ru Ru Ru Ru Ru Ru Ru Ru Ru Ru Ru Ru Ru Ru Ru Ru Ru Ru Ru Ru Ru Ru Ru Ru Ru Te", "lowest_form_A": [[-2.7, 10.18, 0.0], [-2.7, 7.59, 0.0], [-1.35, 12.03, 1.31], [-1.35, 9.3, 1.95], [-1.35, 9.3, 23.44], [-1.35, 12.03, 24.08], [0.0, 3.85, 0.0], [0.0, 1.26, 0.0], [1.35, 5.7, 1.31], [1.35, 2.97, 1.95], [1.35, 2.97, 23.44], [1.35, 5.7, 24.08], [0.0, 10.18, 0.0], [0.0, 7.59, 0.0], [1.35, 12.03, 1.31], [1.35, 9.3, 1.95], [1.35, 9.3, 23.44], [1.35, 12.03, 24.08], [2.7, 10.18, 0.0], [2.7, 7.59, 0.0], [4.06, 12.03, 1.31], [4.06, 9.3, 1.95], [4.06, 9.3, 23.44], [4.06, 12.03, 24.08], [-2.7, 7.3, 2.93], [-2.7, 11.05, 3.45], [-1.35, 9.06, 4.54], [-1.35, 6.48, 5.03], [-2.7, 10.79, 6.09], [-2.7, 8.2, 6.64], [-1.36, 12.52, 7.67], [-1.35, 9.93, 8.16], [-2.71, 7.93, 9.28], [-2.69, 11.69, 9.81], [-1.32, 9.69, 10.75], [-1.33, 6.95, 11.36], [-2.71, 11.49, 12.7], [-1.32, 6.95, 14.03], [-1.32, 9.7, 14.64], [-2.69, 11.69, 15.58], [-2.71, 7.93, 16.1], [-1.35, 9.93, 17.22], [-1.36, 12.52, 17.72], [-2.7, 8.2, 18.75], [-2.7, 10.79, 19.3], [-1.35, 6.48, 20.36], [-1.35, 9.06, 20.85], [-2.7, 11.05, 21.94], [-2.7, 7.3, 22.46], [0.0, 0.97, 2.93], [0.0, 4.72, 3.46], [1.35, 2.73, 4.54], [1.35, 0.14, 5.03], [-0.0, 4.45, 6.1], [-0.0, 1.86, 6.64], [1.36, 6.18, 7.69], [1.36, 3.6, 8.17], [0.0, 1.6, 9.29], [-0.02, 5.35, 9.81], [1.28, 3.36, 10.73], [1.32, 0.59, 11.35], [0.0, 4.97, 12.67], [1.31, 0.59, 14.03], [1.28, 3.37, 14.66], [-0.02, 5.36, 15.58], [0.0, 1.6, 16.1], [1.36, 3.6, 17.21], [1.36, 6.18, 17.7], [-0.0, 1.86, 18.75], [-0.0, 4.45, 19.29], [1.35, 0.14, 20.35], [1.35, 2.73, 20.85], [0.0, 4.72, 21.93], [0.0, 0.97, 22.46], [0.0, 7.3, 2.93], [0.0, 11.05, 3.45], [1.35, 9.07, 4.53], [1.35, 6.48, 5.03], [-0.0, 10.8, 6.08], [0.0, 8.19, 6.63], [1.36, 12.52, 7.67], [1.35, 9.92, 8.16], [-0.01, 7.93, 9.25], [-0.01, 11.7, 9.78], [1.35, 9.71, 10.72], [1.35, 6.96, 11.38], [0.13, 8.82, 12.69], [-0.02, 11.4, 12.69], [1.34, 6.96, 14.01], [1.35, 9.71, 14.66], [-0.01, 11.7, 15.61], [-0.01, 7.93, 16.14], [1.35, 9.92, 17.22], [1.36, 12.52, 17.72], [0.0, 8.19, 18.76], [-0.0, 10.8, 19.31], [1.35, 6.48, 20.35], [1.35, 9.07, 20.86], [0.0, 11.05, 21.94], [0.0, 7.3, 22.46], [2.7, 7.3, 2.92], [2.7, 11.05, 3.45], [4.06, 9.06, 4.54], [4.06, 6.48, 5.03], [2.71, 10.79, 6.09], [2.71, 8.19, 6.63], [4.06, 12.51, 7.68], [4.06, 9.93, 8.21], [2.7, 7.93, 9.27], [2.72, 11.68, 9.81], [4.11, 9.67, 10.84], [4.07, 7.0, 11.38], [2.67, 8.81, 12.7], [2.73, 11.38, 12.69], [4.07, 7.0, 14.0], [4.11, 9.67, 14.55], [2.72, 11.68, 15.58], [2.71, 7.93, 16.12], [4.06, 9.93, 17.18], [4.06, 12.51, 17.7], [2.71, 8.19, 18.75], [2.71, 10.79, 19.3], [4.06, 6.48, 20.36], [4.06, 9.06, 20.85], [2.7, 11.05, 21.94], [2.7, 7.3, 22.46], [-2.8, 8.77, 12.69]], "top_of_the_easiest_route_A": [[-2.7, 10.18, 0.0], [-2.7, 7.59, 0.0], [-1.35, 12.03, 1.31], [-1.35, 9.3, 1.95], [-1.35, 9.3, 23.44], [-1.35, 12.03, 24.08], [0.0, 3.85, 0.0], [0.0, 1.26, 0.0], [1.35, 5.7, 1.31], [1.35, 2.97, 1.95], [1.35, 2.97, 23.44], [1.35, 5.7, 24.08], [0.0, 10.18, 0.0], [0.0, 7.59, 0.0], [1.35, 12.03, 1.31], [1.35, 9.3, 1.95], [1.35, 9.3, 23.44], [1.35, 12.03, 24.08], [2.7, 10.18, 0.0], [2.7, 7.59, 0.0], [4.06, 12.03, 1.31], [4.06, 9.3, 1.95], [4.06, 9.3, 23.44], [4.06, 12.03, 24.08], [-2.7, 7.3, 2.93], [-2.7, 11.05, 3.44], [-1.35, 9.06, 4.53], [-1.35, 6.47, 5.04], [-2.72, 10.8, 6.06], [-2.7, 8.2, 6.63], [-1.34, 12.53, 7.7], [-1.36, 9.94, 8.07], [-2.75, 7.9, 9.28], [-2.78, 11.66, 9.78], [-1.39, 6.93, 11.43], [-3.32, 9.3, 11.82], [-2.71, 11.48, 12.98], [-1.36, 6.99, 14.02], [-1.43, 9.65, 14.58], [-2.72, 11.67, 15.62], [-2.71, 7.94, 16.12], [-1.36, 9.93, 17.18], [-1.35, 12.52, 17.72], [-2.71, 8.2, 18.76], [-2.7, 10.79, 19.29], [-1.36, 6.48, 20.36], [-1.36, 9.07, 20.85], [-2.71, 11.06, 21.94], [-2.7, 7.3, 22.47], [0.0, 0.97, 2.92], [0.0, 4.72, 3.45], [1.35, 2.73, 4.54], [1.36, 0.14, 5.02], [0.01, 4.45, 6.09], [0.01, 1.86, 6.63], [1.35, 6.16, 7.69], [1.36, 3.61, 8.19], [0.02, 1.64, 9.3], [0.04, 5.3, 9.83], [1.35, 0.54, 11.45], [-0.12, 2.46, 12.66], [0.03, 5.05, 12.73], [1.38, 0.69, 14.02], [1.38, 3.33, 14.54], [-0.02, 5.35, 15.6], [0.01, 1.61, 16.15], [1.35, 3.61, 17.19], [1.34, 6.19, 17.71], [-0.0, 1.87, 18.77], [0.0, 4.46, 19.31], [1.35, 0.14, 20.36], [1.35, 2.73, 20.85], [0.0, 4.72, 21.94], [-0.0, 0.97, 22.46], [0.0, 7.3, 2.93], [0.0, 11.06, 3.44], [1.36, 9.06, 4.54], [1.35, 6.47, 5.03], [0.02, 10.8, 6.05], [0.02, 8.19, 6.62], [1.38, 12.52, 7.66], [1.36, 9.91, 8.15], [0.06, 7.86, 9.23], [0.08, 11.76, 9.74], [1.47, 9.69, 10.73], [1.37, 6.9, 11.43], [0.04, 8.81, 12.71], [0.01, 11.45, 12.89], [1.34, 7.02, 14.05], [1.36, 9.69, 14.68], [-0.0, 11.68, 15.59], [-0.01, 7.93, 16.14], [1.34, 9.93, 17.24], [1.34, 12.52, 17.72], [-0.01, 8.21, 18.78], [-0.01, 10.8, 19.31], [1.35, 6.48, 20.36], [1.35, 9.07, 20.86], [-0.0, 11.06, 21.94], [-0.0, 7.3, 22.47], [2.71, 7.3, 2.92], [2.71, 11.06, 3.44], [4.06, 9.06, 4.54], [4.06, 6.47, 5.04], [2.7, 10.79, 6.08], [2.71, 8.19, 6.63], [4.07, 12.52, 7.71], [4.07, 9.91, 8.16], [2.7, 7.9, 9.27], [2.69, 11.69, 9.77], [4.04, 9.7, 10.74], [4.03, 6.9, 11.43], [2.65, 8.8, 12.71], [2.71, 11.41, 12.77], [4.07, 7.05, 14.06], [4.03, 9.68, 14.64], [2.7, 11.69, 15.62], [2.7, 7.94, 16.18], [4.05, 9.94, 17.23], [4.05, 12.52, 17.72], [2.7, 8.2, 18.78], [2.7, 10.8, 19.32], [4.05, 6.48, 20.36], [4.06, 9.07, 20.86], [2.7, 11.05, 21.94], [2.7, 7.3, 22.47], [-1.18, 9.73, 10.66]]}, "run_times": ["search for forms and paths on the learned potential PET-MAD, 15 runs (95 to 128 atoms): 2 to 3,643 s each on 8 vCPUs (AMD EPYC, Intel Xeon).", "search for forms and paths on the learned potential PET-MAD, 2 runs (127 to 129 atoms): 1,859 to 4,991 s each on 16 vCPUs (AMD EPYC, Intel Xeon).", "force constants on the learned potential PET-MAD, from which DFT's optimiser starts, 11 runs (127 to 128 atoms): 35 to 194 s each on 8 vCPUs (AMD EPYC, Intel Xeon).", "r²SCAN relaxations of forms, paths and saddles in the DFT code, 13 runs (127 to 128 atoms): 17 to 100 s each on one H100.", "r²SCAN single point, with a search for lower electronic states, in the DFT code, 14 runs (127 to 128 atoms): 41 to 65 s each on one H100.", "PBEsol stresses of the perfect crystal, for its lattice, in the DFT code (2 atoms): 13 s on 16 vCPUs (AMD EPYC).", "PBEsol single point, with a search for lower electronic states, in the DFT code, 6 runs (127 to 128 atoms): 23 to 27 s each on one H100.", "RPBE stresses of the perfect crystal, for its lattice, in the DFT code (2 atoms): 13 s on 16 vCPUs (AMD EPYC).", "RPBE single point, with a search for lower electronic states, in the DFT code, 6 runs (127 to 128 atoms): 21 to 32 s each on one H100.", "r²SCAN single point, with a search for lower electronic states, in the DFT code (128 atoms): 682 s on 16 vCPUs (AMD EPYC).", "PBEsol single point, with a search for lower electronic states, in the DFT code (128 atoms): 284 s on 16 vCPUs (AMD EPYC).", "RPBE single point, with a search for lower electronic states, in the DFT code (128 atoms): 331 s on 16 vCPUs (AMD EPYC).", "r²SCAN relaxations of forms, paths and saddles in the DFT code, 5 runs (95 to 96 atoms): 230 to 765 s each on 8 vCPUs (AMD EPYC 9755).", "r²SCAN single point, with a search for lower electronic states, in the DFT code, 5 runs (95 to 96 atoms): 676 to 1,327 s each on 8 vCPUs (AMD EPYC, AMD EPYC 9755).", "PBEsol single point, with a search for lower electronic states, in the DFT code, 4 runs (95 to 96 atoms): 238 to 569 s each on 8 vCPUs (AMD EPYC, AMD EPYC 9755).", "RPBE single point, with a search for lower electronic states, in the DFT code, 4 runs (95 to 96 atoms): 251 to 664 s each on 8 vCPUs (AMD EPYC, AMD EPYC 9755)."]}